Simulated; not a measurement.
{"formula": "Ca2SnS4", "space_group": "Pbam", "property": "elastic stiffness", "method": {"name": "r²SCAN, from the stresses under strains of about 1% with the atoms relaxed, at 0 K", "program": "dft", "known_error": "In our tests of r²SCAN on semiconductors and insulators without moments, the bulk modulus was typically 6% from the measured one (167 crystals), and the shear modulus 4%, mostly too high (57)."}, "notes": ["The constants are the independent ones, in Voigt's notation, with x along a and y in the plane of a and b.", "The first three moduli are a polycrystal's, as Hill's means of Reuss's and Voigt's bounds, and they give the sound speeds and the Debye temperature. The hydrostatic bulk modulus is a single crystal's, in the limit of zero pressure. The minimum conductivity is Cahill's estimate of what vibrations alone would carry in the same solid fully disordered, at high temperature, and isn't the crystal's.", "An elastically stable crystal can still have unstable vibrations.", "The values leave out spin–orbit coupling.", "The remaining notes are on the crystal's structure and ground state.", "The gap in r²SCAN is typically 20 to 30% too narrow, by our tests."], "caution": "The crystal's structure or ground state is in some doubt; see the notes after the results.", "structure": {"cell": {"a": 7.079, "b": 11.453, "c": 3.948}, "sites": [["Ca", "4g", 0.0929, 0.3155, 0], ["Sn", "2b", 0, 0, 0.5], ["S", "4g", 0.2353, 0.0509, 0], ["S", "4h", 0.1254, 0.7971, 0.5]], "relaxed_in": "r²SCAN", "starting_structure": "a calculated one from the Alexandria database"}, "values": {"bulk_modulus_GPa": 60.7, "shear_modulus_GPa": 32.6, "young_modulus_GPa": 82.9, "poisson_ratio": 0.27, "elastically_stable": true, "elastic_constants_GPa": {"C11": 108, "C12": 44.2, "C13": 33.6, "C22": 83.2, "C23": 46.1, "C33": 110, "C44": 40.6, "C55": 34.5, "C66": 33.1}, "density_g_per_cm3": 3.39, "hydrostatic_bulk_modulus_GPa": 60.6, "bulk_modulus_bounds_GPa": [60.6, 60.9], "shear_modulus_bounds_GPa": [31.7, 33.4], "universal_anisotropy_index": 0.27, "bulk_over_shear_modulus": 1.87, "young_moduli_along_x_y_z_GPa": [83.1, 54.5, 83.1], "linear_compressibilities_along_x_y_z_per_TPa": [5.06, 6.7, 4.76], "longitudinal_sound_speed_km_per_s": 5.54, "transverse_sound_speed_km_per_s": 3.1, "mean_sound_speed_km_per_s": 3.45, "debye_temperature_K": 362, "minimum_lattice_thermal_conductivity_W_per_m_K": 0.81}, "measured": ["Measured on Ca2SnS4 (orthorhombic, Pnma): density 2.9256 g/cm³ (calculated from X-ray cell)."], "ground_state": {"method": "r²SCAN", "program": "dft", "energy_above_hull_meV_per_atom": 20, "magnetic_order": "none"}, "notes_on_the_results": {"notes": ["The remaining notes are on the crystal's structure and ground state.", "Another structure of this formula, one from the Materials Project in space group Pnma, lies 19 meV per atom below the crystal."]}, "run_times": {"this_property": ["r²SCAN relaxation in a fixed cell for the elastic constants, 7 runs (14 atoms, 60 k-points): from 6 s (1 step) to 18 s (5 steps) on 16 vCPUs, summing to 76 s."]}}